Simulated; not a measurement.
{"formula": "Sc3Zr3RuBi2", "space_group": "P-62m", "property": "electric field gradients and quadrupole couplings", "method": {"name": "r²SCAN", "program": "dft", "known_error": "In our tests on 74 crystals, 83 quadrupole couplings of various elements lay typically 10% from the measured ones, and within 25% four times in five, though small ones can be far off."}, "notes": ["The gradients are for atoms at rest. Vzz is the tensor's principal value of largest size. A coupling is the size of eQVzz/h, for the isotope's tabulated quadrupole moment Q (Stone, IAEA, INDC(NDS)-0833, 2021, and for Bi arXiv:2503.19488). The gradients are calculated with harder PAW data than usual, which can change the gradients at elements other than Bi by about a tenth.", "Spin–orbit coupling is left out, which can move the gradients at and beside Bi. In our tests it moved some heavy elements' by next to nothing, and Bi's in Bi₂Se₃ by over half."], "caution": "Some of these results are doubtful; see the notes after them.", "structure": {"cell": {"a": 7.819, "c": 3.813}, "sites": [["Sc", "3f", 0.2371, 0, 0], ["Zr", "3g", 0.6116, 0, 0.5], ["Ru", "1b", 0, 0, 0.5], ["Bi", "2c", "1/3", "2/3", 0]], "relaxed_in": "r²SCAN", "starting_structure": "a calculated one from the Open Quantum Materials Database"}, "values": {"sites": {"Sc": {"Vzz_1e21_V_per_m2": -1.72, "asymmetry": 0.25, "isotope": "45Sc", "quadrupole_coupling_size_MHz": 9.12, "highest_NQR_line_MHz": 1.94}, "Zr": {"Vzz_1e21_V_per_m2": 3.91, "asymmetry": 0.78, "isotope": "91Zr", "quadrupole_coupling_size_MHz": 16.6, "highest_NQR_line_MHz": 4.56}, "Ru": {"Vzz_1e21_V_per_m2": 10.4, "asymmetry": 0.0, "isotope": "101Ru", "quadrupole_coupling_size_MHz": 115, "highest_NQR_line_MHz": 34.6}, "Bi": {"Vzz_1e21_V_per_m2": -2.05, "asymmetry": 0.0, "Vzz_axis": "along c", "isotope": "209Bi", "quadrupole_coupling_size_MHz": 20.9, "highest_NQR_line_MHz": 3.48}}}, "ground_state": {"method": "r²SCAN", "program": "dft", "energy_above_hull_meV_per_atom": 107, "magnetic_order": "none"}, "notes_on_the_results": {"notes": ["By Löwdin's projections, Bi's p orbital along the axis of Vzz holds 1.26 electrons, and the two across it 1.29 each on average. These counts move charge from anions to cations, so they compare only between sites with like neighbours, and to about 0.03 electron. In our tests an imbalance of under 0.2 electron followed the gradient poorly.", "At Sc, Zr and Ru, a coarser mesh of k-points may change the gradient by up to a quarter, or by 0.04 × 10²¹ V/m² where it is small."]}, "run_times": {"this_property": ["r²SCAN single point with electric field gradients (9 atoms, 2,541 k-points, 800 eV cutoff): 53 s on 16 vCPUs (Intel Xeon).", "r²SCAN single point with electric field gradients (9 atoms, 1,088 k-points, 800 eV cutoff): 2.5 min on 4 vCPUs (Intel Xeon).", "r²SCAN single point (9 atoms, 637 k-points): 42 s on 4 vCPUs (Intel Xeon).", "Together these used 27 vCPU-minutes."]}}